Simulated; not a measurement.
{"formula": "TaF5", "space_group": "P2_1/c", "property": "relaxed structure and formation energy", "method": {"name": "r²SCAN+rVV10", "program": "dft", "known_error": "On crystals of molecules or chains in our tests, it missed measured formation enthalpies by 0.07 eV per atom and volumes by 3% on average; but in 131 F-rich crystals, r²SCAN+rVV10, mostly without a U, made every volume smaller than the measured one, by 6% on average. Its competing phases and elements may have used any of our builds. Put on one zero, their energies agreed within 0.13 meV per atom in nine of ten, but about one magnetic run in fifty ended in another state."}, "notes": ["The values with spin–orbit coupling rest on a further run, with no atom moved. All the others leave it out.", "The hull is built from a list of measured and predicted phases of these elements, in the same method. Most of those were relaxed by a learned potential and then loosely by DFT, which in a few left the potential's cell as it was.", "In our tests the cohesive energies of 22 transition metals missed by 0.4 eV per atom on average, and a compound carries its elements' errors in proportion.", "A label such as F1 counts that element's sites, in the structure's order.", "The formation energy is relative to bcc Ta and F₂ molecules.", "The gap of a halide in r²SCAN+rVV10 is typically 25 to 35% too narrow, by our tests.", "With spin–orbit coupling a gap in r²SCAN+rVV10 is usually too narrow, so it needn't be nearer the real one than the gap without."], "caution": "Some of these results are doubtful; see the notes after them.", "values": {"formation_energy_eV_per_atom": -3.412, "energy_above_hull_meV_per_atom": 76, "cohesive_energy_eV_per_atom": 5.54, "band_gap_eV": 6.27, "gap_is_direct": false, "least_direct_gap_eV": 6.28, "density_g_per_cm3": 5.54, "volume_Å3_per_atom": 13.79, "magnetic_order": "none", "formation_energy_with_spin_orbit_eV_per_atom": -3.409, "band_gap_with_spin_orbit_eV": 6.15, "least_direct_gap_with_spin_orbit_eV": 6.16, "dimensions_of_bonding": 1, "is_polar": false, "nearest_neighbours_Å": {"Ta–F": 1.86}, "neighbours": {"Ta": "6 F (4 at 1.86, 1 at 2.02 and 1 at 2.06 Å) [TaF₆ octahedron, uneven bonds, angles 78 to 111°]", "F1": "1 Ta at 1.86 Å", "F2": "2 Ta at 2.02 and 2.06 Å (166° apart)", "F3": "1 Ta at 1.86 Å", "F4": "1 Ta at 1.86 Å", "F5": "1 Ta at 1.86 Å"}, "lowest_mixture_of_other_formulas": [{"formula": "TaF4", "space_group": "P2_1/c", "share_of_atoms": 0.833, "formation_energy_eV_per_atom": -3.222, "structure_is_by_analogy": true}, {"formula": "F2", "space_group": "Cmce", "share_of_atoms": 0.167, "formation_energy_eV_per_atom": -0.092, "structure_is_from": "the Materials Project"}], "energy_above_that_mixture_meV_per_atom": -712}, "measured": ["Measured on TaF5 (monoclinic, C2/m): density 5.19 g/cm³ (calculated from X-ray cell).", "Measured on TaF5 (monoclinic, C2/m): density 5 g/cm³ (298 K).", "Measured on TaF5 (C2/m): density 5 g/cm³.", "Measured on TaF5 (C2/m): formation enthalpy -1902 kJ/mol (298 K).", "Measured on TaF5 (C2/m): formation enthalpy -1904 kJ/mol (298 K, fluorine bomb calorimetry).", "Measured on TaF5 (C2/m): volume 14.23 Å³/atom (diffraction)."], "structure": {"cell": {"a": 5.023, "b": 9.013, "c": 8.078, "beta": 115.2}, "sites": [["Ta", "4e", -0.0116, 0.2597, 0.3662], ["F", "4e", 0.1918, 0.5553, 0.6669], ["F", "4e", -0.0419, 0.226, 0.1071], ["F", "4e", 0.365, 0.6575, 0.2459], ["F", "4e", 0.2157, 0.0954, 0.4841], ["F", "4e", 0.3247, 0.1442, 0.8797]], "relaxed_in": "r²SCAN+rVV10", "before_relaxation": {"source": "a calculated one from the Alexandria database", "space_group": "P2_1/c", "cell": {"a": 5.461, "b": 9.958, "c": 8.127, "beta": 111.64}, "sites": [["Ta", "4e", 0.1018, 0.2453, 0.3752], ["F", "4e", 0.0635, 0.5853, 0.667], ["F", "4e", 0.0919, 0.2162, 0.1214], ["F", "4e", 0.221, 0.6536, 0.2246], ["F", "4e", 0.2687, 0.0893, 0.4955], ["F", "4e", 0.4297, 0.1796, 0.8993]]}}, "notes_on_the_results": {"notes": ["DFT reaches this structure both by itself and after a learned potential has taken the relaxation's first steps. No distortion of lower symmetry was looked for, except any that an order of spins or orbitals brings, so the crystal may be unstable against one.", "The crystal's relaxation moved far from the starting structure.", "Through its 6 F, Ta shares corners with 2 Ta (Ta–F–Ta 166°).", "The strongest bonds, judged by their lengths, form chains, and the shortest contact between those is F–F at 2.73 Å.", "The crystal lies 76 meV per atom above another structure of this formula, a measured one (COD 1528377) in space group C2/m. That structure has a formation energy of −3.488 eV per atom and 13.2 Å³ per atom, and is listed with 24 atoms in its primitive cell. On its own mesh of k-points, that structure's gap is 6.3 eV in r²SCAN+rVV10.", "No moments survive from a start with parallel spins.", "The band gap is indirect, from the zone-boundary point k = (0.5, 0, 0) to Γ. The least direct gap lies at the zone-boundary point k = (0.5, 0, 0). Here k is in the reciprocal axes of the conventional cell."]}, "run_times": {"relaxation_and_ground_state": ["The learned potential PET-MAD, first guess at the structure, which DFT may not use (24 atoms): 17 s on 4 vCPUs (AMD EPYC).", "r²SCAN+rVV10 single point, 2 runs (24 atoms, 24 k-points, spin-polarised): 8 to 26 s each on 16 vCPUs (Intel Xeon).", "r²SCAN+rVV10 single point (24 atoms, 20 k-points): 13 s on 4 vCPUs (Intel Xeon).", "r²SCAN+rVV10 relaxation, 4 runs (24 atoms): from 7 s (20 k-points, 3 steps) to 43 s (24 k-points, 9 steps) on 16 vCPUs (Intel Xeon), summing to 85 s.", "r²SCAN+rVV10 single point with band energies, 2 runs (24 atoms, 36 k-points): 18 s (bands at 38 k-points) and 21 s (bands at 77 k-points) on 16 vCPUs (Intel Xeon).", "r²SCAN+rVV10+SOC single point with band energies, 2 runs (24 atoms, 20 k-points): 18 s (bands at 13 k-points) and 23 s (with a search for the band edges over many further k-points) on 16 vCPUs (Intel Xeon).", "Together these used 55 vCPU-minutes."]}}